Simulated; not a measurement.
{"formula": "V4AuZnC2", "space_group": "P-6m2", "property": "Bader charges", "method": {"name": "r²SCAN, with Bader's analysis of the density", "program": "our DFT code", "known_error": "In our tests on over 100 crystals, our DFT code's and VASP's mean charges of an element differed by 0.01 e in the median, and by about 0.3 e at most, in perchlorates, where our DFT code's match a calculation with all the electrons."}, "notes": ["Sites are numbered by element in the order of the structure's list, and are given only where an element's atoms differ by 0.05 e or more.", "A Bader charge is not an oxidation state: in a salt it's usually smaller, and in an alloy it also counts how the atoms share the space.", "Our own script averages the atoms' charges, and gives any maximum of the density on a bond between two like atoms of a non-metal or metalloid to those atoms.", "Electrons between the atoms, as in an electride, count as an atom's unless the density has a maximum there.", "The values leave out spin–orbit coupling."], "structure": {"cell": {"a": 2.915, "c": 13.144}, "sites": [["V", "2g", 0, 0, 0.3359], ["V", "2h", "1/3", "2/3", 0.1717], ["Au", "1a", 0, 0, 0], ["Zn", "1d", "1/3", "2/3", 0.5], ["C", "2i", "2/3", "1/3", 0.2543]], "relaxed_in": "r²SCAN", "starting_structure": "a calculated one from the Open Quantum Materials Database"}, "values": {"mean_charges_e": {"V": 1.27, "Au": -0.85, "Zn": -0.55, "C": -1.83}, "charges_of_unlike_sites_e": {"V1": 1.2, "V2": 1.34}, "mean_basin_volumes_Å3": {"V": 9.4, "Au": 20.5, "Zn": 17.4, "C": 10.5}}, "ground_state": {"method": "r²SCAN", "program": "our DFT code", "energy_above_hull_meV_per_atom": 51, "magnetic_order": "none"}, "run_times": {"this_property": ["Our DFT code, r²SCAN single point with Bader charges (8 atoms, 1,156 k-points): 37 s on 4 vCPUs (Intel Xeon)."]}}